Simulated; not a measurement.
{"formula": "CoRu7", "space_group": "P-6m2", "property": "dilute substitutional solute", "of": {"solute": "Mn"}, "method": {"name": "r²SCAN supercell, relaxed in a fixed cell and corrected for its strain", "program": "dft", "known_error": "In pure non-magnetic metals, plain r²SCAN missed 22 measured heats of solution by 0.13 eV on average and up to 0.5, 32 changes of volume by 0.6 Å³ and up to 3.8, with transition metals' the worst, and 18 bindings with a vacancy by 0.07 eV and up to 0.2, and all three heats at saturation were 0.3 to 0.7 eV too high; no compound was checked; no magnet was checked in this functional."}, "notes": ["One atom of Mn took the place of one of Co or Ru in an antiferromagnetic supercell of 64 atoms that repeats every 10.0 Å, and the atoms were relaxed in the fixed cell. Each of six unlike sites was calculated.", "No site between the atoms was calculated. Each relaxation kept its starting symmetry, so a lower form with less would have been missed. Zero-point motion and the entropy of vibrations are left out.", "An element's sites are numbered in the order in which the structure lists them.", "The remaining notes are on the crystal's structure and ground state.", "r²SCAN puts the magnetic metals Cr, Fe and Co too low in energy beside many of their compounds, so one that has been made can seem unstable, most of all where that element is among its competing phases.", "r²SCAN can give a metal moments that are too large, or that the real one lacks, and can choose the wrong order."], "caution": "The crystal's structure or ground state is in some doubt; see the notes after the results.", "structure": {"cell": {"a": 5.368, "c": 4.224}, "sites": [["Co", "1a", 0, 0, 0], ["Ru", "1d", "1/3", "2/3", 0.5], ["Ru", "3j", 0.5001, 0.4999, 0], ["Ru", "3k", 0.838, 0.162, 0.5]], "relaxed_in": "r²SCAN", "starting_structure": "an ordered model of a disordered alloy, made by putting other elements into a structure from the Materials Project or the Crystallography Open Database and relaxing it with the learned potential PET-OMat"}, "values": {"replaces": "Co", "heat_of_solution_from_its_element_eV": -0.52, "chemical_potential_of_the_replaced_atom_for_that_heat_from_its_element_eV": 0.0, "heat_of_solution_at_saturation_eV": -0.07, "change_of_volume_Å3_per_solute_atom": 2.0, "solute_moment_μB": 2.9}, "ground_state": {"method": "r²SCAN", "program": "dft", "energy_above_hull_meV_per_atom": 77, "magnetic_order": "antiferromagnetic"}, "notes_on_the_results": {"notes": ["Its heat of solution on Co is −0.52 eV, counted from antiferromagnetic δ-Mn (space group Im-3m, lower in r²SCAN than its usual form), so dissolving it gives off heat. That is for the growth of the host that favours the solute most, with a chemical potential, counted from the element at 0 K, of 0.00 eV for Co, in equilibrium with elemental Ru. It would be −0.19 eV on Ru2, −0.19 eV on Ru2, −0.14 eV on Ru3, −0.13 eV on Ru3 and −0.02 eV on Ru1, in the growth that favours each. At saturation the heat on Co is −0.07 eV, with chemical potentials, counted from the elements at 0 K, of −0.45 eV for Mn and 0.00 eV for Co, in equilibrium with elemental Ru and solid MnCo₂ from our own calculations. That heat depends on how stable solid MnCo₂ really is, for which only a predicted structure was used. With little or no cost even then, it may dissolve far beyond the dilute limit, or form a compound that isn't listed. The host lies 77 meV per atom above its competing phases, which set the chemical potentials. Its own atoms' are on average that much higher, and one element's may be several times that, which would shift the heats.", "Relaxing moves the nearest atoms: 12 Ru by 0.01 Å outwards on average. By the cell's stress and the host's bulk modulus, each atom of Mn would swell the crystal by 2.0 Å³, or 15% of a mean atom's volume. The Mn has a moment of 2.92 μB. A real solute's may fluctuate or be screened, which this calculation can't show, and its size and heat depend on it. The cell has a net moment of 0.52 μB, against the solute's.", "The remaining notes are on the crystal's structure and ground state.", "A non-collinear magnetic order, of which none was calculated, is likely to be lower."]}, "run_times": {"this_property": ["Choice of a supercell: 3 s on 16 vCPUs (AMD EPYC).", "r²SCAN single point, 19 runs (spin-polarised): from 58 s (16 atoms, 768 k-points) to 11 min (64 atoms, 192 k-points) on 16 vCPUs (AMD EPYC), summing to 74 min.", "r²SCAN single point, 2 runs (64 atoms, 192 k-points, spin-polarised): 6.6 to 10 min each on 32 vCPUs (AMD EPYC).", "r²SCAN relaxation in a fixed cell, 13 runs (64 atoms, 3×3×3 k-mesh, spin-polarised): from 2.2 min (3 steps) to 4.1 min (4 steps) on 16 vCPUs (AMD EPYC), summing to 40 min.", "Together these used 39 vCPU-hours.", "Its runs, timed or not, include those on the perfect crystal, but not any shared ones behind its elements' energies and its competing phases."]}}